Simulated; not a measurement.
{"formula": "NbP2S6", "space_group": "P1", "property": "lattice thermal conductivity", "of": {"temperature_K": 600}, "method": {"name": "the phonons' Boltzmann equation with three-phonon, four-phonon and isotope scattering but none by spins, and wave-like tunnelling between branches, on forces from r²SCAN+rVV10", "program": "The DFT code, phono3py 4.13 and FourPhonon 1.3, with our own scripts for the force constants", "known_error": "In our test of r²SCAN+rVV10 near 300 K on 14 crystals of layers or chains, and none of molecules, it was typically a factor of 1.4 from the measured value, and mostly too high. None of those was a metal or a magnet, or held hydrogen."}, "notes": ["The crystal is taken as perfectly ordered, and any mixing of its elements on one kind of site, as in a solid solution, would usually lower the conductivity, and greatly if their masses differ widely.", "The conductivity is a mean over directions, for the perfect lattice as it is at 0 K, whether or not that survives to this temperature.", "The force constants were fitted to the forces in 294 randomly displaced supercells, with Born charges found by perturbation theory with PBEsol+U, on the crystal as relaxed in that, with a U of 3.5 eV on Nb.", "Across weak bonds the value is the least sure: in three layered crystals, other random supercells moved it by 11 to 24%, and the ratio of the best direction to the worst by up to 37%.", "The forces are those of the ferromagnetic state that was calculated, at 0 K. Heat that the spins carry is left out, and so is their scattering of phonons. That scattering would lower the lattice's part, above all where the spins are disordered. In our test at 300 K, MnF₂, MnO and MnTe, and NiO and Fe₂O₃ with a U, came out at 0.7 to 1.4 times their measured conductivities, but Cr₂O₃ at 3.4 times.", "The strongest bonds set the cubic forces' share, which says little of a loosely held atom.", "The carriers' medians are weighted by the heat that each mode carries, and that of the free path needn't be the product of the other two. These medians follow whichever modes still carry the heat, so more scattering can raise them.", "The carriers' speed along a direction is only its part that way, and the figures that name no direction are of the mean.", "Branches are counted from the lowest at each wavevector.", "The phonons' mesh has 1,089 wavevectors, and a listed mode's share of the heat is that of all its equivalent wavevectors together. The modes nearest Γ also stand for the longer waves that the mesh misses, so their shares, and those of the lowest frequencies, depend on the mesh.", "Tunnelling between branches is in the conductivity, and is left out of the shares of the heat and of the medians.", "An element's sites are numbered in the order in which the structure lists them.", "The heat capacity and the diffusivity too are the vibrations' alone.", "Wavevectors q are in the reciprocal axes of the conventional cell.", "The remaining notes are on the crystal's structure and ground state.", "Without a U, the gap in r²SCAN+rVV10 of a compound with moments on an open d shell can be several times too narrow.", "r²SCAN+rVV10 can choose the wrong magnetic order, or give one to a crystal that really has none."], "caution": "The crystal's structure or ground state is in some doubt; see the notes after the results.", "structure": {"cell": {"a": 5.988, "b": 6.06, "c": 7.207, "alpha": 65.69, "beta": 65.79, "gamma": 60.43}, "sites": [["Nb", "1a", 0, 0, 0], ["P", "1a", 0.6274, 0.5848, 0.1709], ["P", "1a", 0.7315, 0.6981, 0.8272], ["S", "1a", 0.0767, 0.3885, 0.7439], ["S", "1a", 0.2592, 0.868, 0.252], ["S", "1a", 0.4226, 0.7434, 0.7506], ["S", "1a", 0.6164, 0.2216, 0.2549], ["S", "1a", 0.7933, 0.033, 0.7456], ["S", "1a", 0.9172, 0.5774, 0.2479]], "relaxed_in": "r²SCAN+rVV10", "starting_structure": "a calculated one from the Alexandria database"}, "values": {"conductivity_W_per_m_K": 1.9, "conductivity_by_axis_W_per_m_K": {"a": 2.5, "b": 2.5, "c": 1.1}, "principal_conductivities_W_per_m_K": [0.65, 2.5, 2.6], "isotopically_pure_conductivity_W_per_m_K": 1.9, "conductivity_in_100_nm_grains_W_per_m_K": 1.5, "conductivity_by_axis_within_one_100_nm_grain_W_per_m_K": {"a": 1.9, "b": 1.9, "c": 0.85}, "frequency_below_which_heat_is_carried_in_100_nm_grains_cm-1": {"50%": 50, "90%": 99}, "percent_of_heat_by_the_lowest_three_branches_in_100_nm_grains": 90, "lattice_thermal_diffusivity_mm2_per_s": 1.1, "isochoric_heat_capacity_MJ_per_m3_K": 1.78, "heat_carriers": {"median_free_path_nm": 21, "median_speed_km_per_s": 2.6, "median_lifetime_ps": 7.2, "percent_of_heat_capacity_that_carries_half_the_heat": 0.95}, "heat_carriers_along_the_best_direction": {"median_speed_km_per_s": 2.3, "median_lifetime_ps": 6.7, "percent_of_heat_capacity_that_carries_half_the_heat": 0.61}, "heat_carriers_along_the_worst_direction": {"median_speed_km_per_s": 1.6, "median_lifetime_ps": 12, "percent_of_heat_capacity_that_carries_half_the_heat": 0.22}, "frequency_below_which_heat_is_carried_cm-1": {"50%": 44, "90%": 86}, "percent_of_heat_by_frequency_cm-1": {"0 to 20": 11, "20 to 40": 35, "40 to 60": 28, "60 to 80": 15, "80 to 100": 5, "100 to 120": 2, "120 to 140": 1, "over 140": 4}, "percent_of_heat_by_branch": {"1": 24, "2": 30, "3": 38, "4": 2, "5": 0, "6": 1, "7 to 27": 5}, "modes_that_carry_the_most_heat": [{"branch": 3, "at": "q = (0, 1/11, 0)", "equivalent_wavevectors": 2, "frequency_cm-1": 29, "speed_km_per_s": 4.9, "lifetime_ps": 30, "percent_of_heat": 2.8}, {"branch": 3, "at": "q = (1/11, 0, 0)", "equivalent_wavevectors": 2, "frequency_cm-1": 30, "speed_km_per_s": 5.0, "lifetime_ps": 20, "percent_of_heat": 2.0}, {"branch": 3, "at": "q = (1/11, 1/11, 1/9)", "equivalent_wavevectors": 2, "frequency_cm-1": 30, "speed_km_per_s": 4.8, "lifetime_ps": 21, "percent_of_heat": 2.0}, {"branch": 3, "at": "q = (0, 1/11, 1/9)", "equivalent_wavevectors": 2, "frequency_cm-1": 31, "speed_km_per_s": 4.7, "lifetime_ps": 23, "percent_of_heat": 1.9}, {"branch": 3, "at": "q = (1/11, 1/11, 0)", "equivalent_wavevectors": 2, "frequency_cm-1": 30, "speed_km_per_s": 4.8, "lifetime_ps": 20, "percent_of_heat": 1.8}, {"branch": 3, "at": "q = (1/11, 0, 1/9)", "equivalent_wavevectors": 2, "frequency_cm-1": 32, "speed_km_per_s": 4.8, "lifetime_ps": 17, "percent_of_heat": 1.4}, {"branch": 2, "at": "q = (1/11, 0, 0)", "equivalent_wavevectors": 2, "frequency_cm-1": 18, "speed_km_per_s": 2.8, "lifetime_ps": 46, "percent_of_heat": 1.4}, {"branch": 3, "at": "q = (0, 0, 1/9)", "equivalent_wavevectors": 2, "frequency_cm-1": 19, "speed_km_per_s": 3.2, "lifetime_ps": 35, "percent_of_heat": 1.4}], "heat_capacity_weighted_anharmonic_linewidth_percent_of_frequency": 3.5, "cubic_forces_at_classical_thermal_displacements_percent_of_harmonic": 24, "four_phonon_percent_of_heat_carrying_phonons_scattering": 12, "tunnelling_percent_of_conductivity": 7}, "ground_state": {"method": "r²SCAN+rVV10", "program": "dft", "energy_above_hull_meV_per_atom": 39, "magnetic_order": "ferromagnetic", "kind_of_order_is_decided_in_this_method": false}, "notes_on_the_results": {"notes": ["The direction of the lowest principal value lies 2° from the normal to a and b.", "The conductivity would be 14% higher without four-phonon scattering, and 2% lower in the relaxation-time approximation.", "Our own correction for the longest sound waves, which phono3py's mesh samples poorly, gives 11% of the conductivity.", "The grains' walls are taken to scatter every phonon. The conductivity in grains includes 0.14 W/(m K) of tunnelling, which was calculated again with the walls' scattering added to the modes' widths. The values by axis within one grain include tunnelling.", "Tunnelling isn't calculated again for the mean values without four-phonon scattering and with one isotope of each element, but is held at 0.14 W/(m K).", "By the fitted force constants, the lowest optical mode at Γ is 105 cm⁻¹, with 80% of its kinetic energy on S (42% on S1 and 15% on S5) and 14% on Nb; and the lowest mode of the waves that double the cell, at q = (0, 0, 1/2), is 29 cm⁻¹, moving the atoms mostly along b, with 53% of its kinetic energy on S, 29% on Nb and 18% on P. Under 40 cm⁻¹ the fit can be off by tens of cm⁻¹, and can hide a weak instability. A mode can be low because its atoms are heavy, so these shares needn't show which atom is held most loosely.", "A separate calculation of its harmonic spectrum, by frozen waves, found no imaginary mode at its own wavevectors.", "The remaining notes are on the crystal's structure and ground state.", "The crystal's relaxation began in space group R3 with 9 atoms in the primitive cell, and didn't keep that symmetry.", "The magnetic order is undecided, since the lowest states are too close to rank with confidence."]}, "run_times": {"this_property": ["Drawing of randomly displaced supercells: 2 s on 4 vCPUs (AMD EPYC).", "r²SCAN+rVV10 single point, 300 runs (spin-polarised): from 8 s (27 atoms, 9 k-points) to 66 s (45 atoms, 9 k-points) on 16 vCPUs, summing to 78 min.", "PBEsol+U single point, 4 runs (9 atoms, spin-polarised): from 13 s (60 k-points) to 18 s (36 k-points, light settings) on 4 vCPUs (Intel Xeon), summing to 59 s.", "PBEsol+U search for the lowest filling of the orbitals, 2 runs (9 atoms, 12 k-points, spin-polarised, light settings): 8 to 19 s each on 4 vCPUs (Intel Xeon).", "PBEsol+U relaxation, 2 runs (9 atoms, spin-polarised): 17 s (210 k-points, 2 steps) and 21 s (60 k-points, 11 steps) on 16 vCPUs (AMD EPYC).", "PBEsol+U single point with band energies, 3 runs (9 atoms, 210 k-points, spin-polarised): from 16 s (bands at 31 k-points) to 26 s (bands at 200 k-points) on 16 vCPUs, summing to 59 s.", "PBEsol+U DFPT permittivity and Born charges with their ground state (9 atoms, 144 k-points, further k-points of its own for the field's response, spin-polarised): 57 s on 16 vCPUs (AMD EPYC).", "phono3py and FourPhonon, phonon Boltzmann transport with three-phonon scattering and randomly sampled four-phonon processes, after a fit of force constants to given forces (9 atoms, 1,089 three-phonon q-points): 12 min on 16 vCPUs (AMD EPYC).", "Together these used 25 vCPU-hours."]}}